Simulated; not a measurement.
{"material": "GeH on HfSe₂", "family": "stacked monolayers of unlike semiconductors", "design": {"first": "HfSe2", "second": "GeH"}, "what": "The band offsets of one monolayer on another. The barrier for an electron is the second sheet's conduction edge less the first's, and for a hole the first's valence edge less the second's. Where a sheet's two faces are of different elements, the one named last faces the other sheet. A polar sheet's free structure may be given either way up. No sheet's stability was tested. Structures are Cartesian, in Å.", "method": "The programs are VASP 6.6.1 (our patched build r9) and our DFT code, both without spin polarisation. Each free sheet is relaxed in r²SCAN+rVV10 in VASP, within its structure type, after a rough relaxation in PBEsol. Its band edges against the vacuum are from HSE06 in VASP, plus a shift by spin–orbit coupling. Its r²SCAN edges, which are given for comparison, are also VASP's, without the coupling. For HfSe₂, the spin–orbit shift is from r²SCAN in VASP. For GeH, the spin–orbit shift is from r²SCAN in VASP. A slightly strained common cell gives the spacing, the binding and the dipole that joining makes, which is added to the offsets. The stack is relaxed in r²SCAN+rVV10 in VASP, with no dipole correction, and then in our DFT code, with a dipole correction, to forces of 0.03 eV/Å. Its binding and dipole are from single points in r²SCAN+rVV10 in our DFT code, with a dipole correction and without spin–orbit coupling. The common cell stands for a twisted or incommensurate stack, on which the spacing and binding depend. The sheets' mixing of states and screening of each other are left out, as are excitons, and an alloy is one ordered cell. The check against measurements used only VASP, with spin–orbit shifts from r²SCAN, so the steps in our DFT code are untested against measurement.", "check_against_measurements": {"summary": "No barrier for electrons was scored against a measurement in this family. Five between dichalcogenides of Mo, W or Pt were missed by 0.07 eV on average (Baranowski 2017, Li 2021, Catanzaro 2023, Zhao 2024, Zhang 2025). The one that was found for another sheet, from MoS₂ into BN, is converted from two measurements for holes that disagree (Xing 2020, Huberich 2026), and the calculation is 1.3 eV under their mean. The barrier for holes failed its check, mostly through doubtful measurements that it missed by up to 2.8 eV, as from WSe₂ into SnS₂ (Zribi 2019). It was 0.4 to 0.5 eV too small into BN from three dichalcogenides (Ulstrup 2019, Sushko 2020, Magorrian 2022), and 0.4 too large from MoSe₂ into PbI₂ (Xiao 2020). From WS₂ into GaS it is 0.97 eV, against 0.58 for stoichiometric GaS and 0.92 for a sulphur-poor film (Lu 2021). The least change below is a guess from those misses. No binding energy was checked.", "properties": {"barrier for electrons": {"bar": "unchecked", "least_change_taken_as_resolved": "0.6 eV"}}, "failed": {"barrier for holes": "an error in a change of 1.12 eV, against a bar of 0.35 and 1.07 for predicting no change, mostly through three doubtful measurements among nine"}}, "caution": "Some of these results are doubtful; see the notes after them.", "first": {"name": "HfSe2", "formula": "HfSe2", "structure_type": "octahedra, like CdI₂", "edges_against_the_facing_vacuum_eV": {"r2SCAN": {"valence": -5.887, "conduction": -4.928}, "HSE06": {"valence": -6.115, "conduction": -4.794}, "HSE06_with_spin_orbit_shift": {"valence": -5.924, "conduction": -4.792}}, "edges_in_this_cell's_zone": ["Γ", "M"], "gap_eV": 1.132, "least_direct_gap_eV": 2.052, "vacuum_rise_from_far_to_facing_side_eV": -0.0, "before_relaxing": {"symbols": ["Se", "Hf", "Se"], "cell": [[3.861, 0.0, 0.0], [-1.9305, 3.343724, 0.0], [0.0, 0.0, 17.046895]], "positions": [[-0.0, 2.229149, 7.0], [0.0, 0.0, 8.523448], [1.9305, 1.114575, 10.046895]]}, "relaxed": {"symbols": ["Se", "Hf", "Se"], "cell": [[3.752469, 0.0, 0.0], [-1.876235, 3.249734, 0.0], [0.0, 0.0, 17.114778]], "positions": [[-0.0, 2.166489, 7.0], [-0.0, 0.0, 8.557389], [1.876235, 1.083245, 10.114778]]}}, "second": {"name": "GeH", "formula": "GeH", "structure_type": "a honeycomb capped on both sides", "edges_against_the_facing_vacuum_eV": {"r2SCAN": {"valence": -5.007, "conduction": -3.434}, "HSE06": {"valence": -5.224, "conduction": -3.176}, "HSE06_with_spin_orbit_shift": {"valence": -5.13, "conduction": -3.178}}, "edges_in_this_cell's_zone": ["Γ", "Γ"], "gap_eV": 1.952, "least_direct_gap_eV": 1.952, "vacuum_rise_from_far_to_facing_side_eV": -0.0, "before_relaxing": {"symbols": ["H", "Ge", "Ge", "H"], "cell": [[4.008, 0.0, 0.0], [-2.004, 3.47103, 0.0], [0.0, 0.0, 17.656641]], "positions": [[0.0, 0.0, 7.0], [0.0, 0.0, 8.51], [-0.0, 2.31402, 9.146641], [-0.0, 2.31402, 10.656641]]}, "relaxed": {"symbols": ["H", "Ge", "Ge", "H"], "cell": [[3.999243, 0.0, 0.0], [-1.999622, 3.463446, 0.0], [0.0, 0.0, 17.814581]], "positions": [[0.0, 0.0, 7.0], [0.0, 0.0, 8.537005], [0.0, 2.308964, 9.277576], [0.0, 2.308964, 10.814581]]}}, "alignment": "type II, with electrons in HfSe₂ and holes in GeH, 0.38 eV apart", "barriers_from_first_into_second_eV": {"electron": 1.568, "hole": -0.748}, "stack": {"principal_strains": [[0.012, 0.012], [-0.0116, -0.0116]], "spacing_A": 2.599, "rigid_binding_meV_per_A2": 8.95, "rise_of_second_sheet_by_the_dipole_eV": -0.047, "before_relaxing": {"symbols": ["Se", "Hf", "Se", "Se", "Hf", "Se", "Se", "Hf", "Se", "Se", "Hf", "Se", "Se", "Hf", "Se", "Se", "Hf", "Se", "Se", "Hf", "Se", "Se", "Hf", "Se", "Se", "Hf", "Se", "Se", "Hf", "Se", "Se", "Hf", "Se", "Se", "Hf", "Se", "Se", "Hf", "Se", "H", "Ge", "Ge", "H", "H", "Ge", "Ge", "H", "H", "Ge", "Ge", "H", "H", "Ge", "Ge", "H", "H", "Ge", "Ge", "H", "H", "Ge", "Ge", "H", "H", "Ge", "Ge", "H", "H", "Ge", "Ge", "H", "H", "Ge", "Ge", "H", "H", "Ge", "Ge", "H", "H", "Ge", "Ge", "H", "H", "Ge", "Ge", "H"], "cell": [[13.692711, 0.0, 0.0], [-6.846357, 11.858235, 0.0], [0.0, 0.0, 23.647359]], "positions": [[-1.57993, 9.425777, 7.0], [-3.159858, 10.946064, 8.557389], [-3.6865, 8.817662, 10.114778], [2.106569, 8.513605, 7.0], [0.526642, 10.033892, 8.557389], [-1e-06, 7.90549, 10.114778], [5.793069, 7.601433, 7.0], [4.213141, 9.12172, 8.557389], [3.686498, 6.993318, 10.114778], [9.479568, 6.689261, 7.0], [7.89964, 8.209548, 8.557389], [7.372997, 6.081146, 10.114778], [-0.526644, 5.777089, 7.0], [-2.106572, 7.297376, 8.557389], [-2.633215, 5.168974, 10.114778], [3.159855, 4.864917, 7.0], [1.579927, 6.385204, 8.557389], [1.053285, 4.256802, 10.114778], [6.846355, 3.952745, 7.0], [5.266427, 5.473032, 8.557389], [4.739784, 3.34463, 10.114778], [10.532854, 3.040573, 7.0], [8.952926, 4.56086, 8.557389], [8.426283, 2.432458, 10.114778], [0.526642, 2.128401, 7.0], [-1.053286, 3.648688, 8.557389], [12.112783, 1.520286, 10.114778], [4.213141, 1.216229, 7.0], [2.633213, 2.736516, 8.557389], [2.106571, 0.608114, 10.114778], [7.899641, 0.304057, 7.0], [6.319713, 1.824344, 8.557389], [-1.053287, 11.554177, 10.114778], [4.739783, 11.250121, 7.0], [10.006212, 0.912172, 8.557389], [2.633212, 10.642005, 10.114778], [-5.266429, 10.337949, 7.0], [0.0, 0.0, 8.557389], [6.319711, 9.729834, 10.114778], [10.579533, 2.146373, 16.647359], [10.579533, 2.146373, 15.110354], [9.438474, 0.17, 14.369783], [9.438474, 0.17, 12.832778], [7.156355, 8.07549, 16.647359], [7.156355, 8.07549, 15.110354], [6.015295, 6.099118, 14.369783], [6.015295, 6.099118, 12.832778], [7.156355, 4.122745, 16.647359], [7.156355, 4.122745, 15.110354], [6.015296, 2.146373, 14.369783], [6.015296, 2.146373, 12.832778], [7.156356, 0.17, 16.647359], [7.156356, 0.17, 15.110354], [-0.831061, 10.051863, 14.369783], [-0.831061, 10.051863, 12.832778], [3.733177, 10.051863, 16.647359], [3.733177, 10.051863, 15.110354], [2.592117, 8.07549, 14.369783], [2.592117, 8.07549, 12.832778], [3.733177, 6.099118, 16.647359], [3.733177, 6.099118, 15.110354], [2.592118, 4.122745, 14.369783], [2.592118, 4.122745, 12.832778], [3.733178, 2.146373, 16.647359], [3.733178, 2.146373, 15.110354], [2.592118, 0.17, 14.369783], [2.592118, 0.17, 12.832778], [0.309999, 8.07549, 16.647359], [0.309999, 8.07549, 15.110354], [-0.83106, 6.099118, 14.369783], [-0.83106, 6.099118, 12.832778], [0.31, 4.122745, 16.647359], [0.31, 4.122745, 15.110354], [-0.83106, 2.146373, 14.369783], [-0.83106, 2.146373, 12.832778], [0.31, 0.17, 16.647359], [0.31, 0.17, 15.110354], [6.015295, 10.051863, 14.369783], [6.015295, 10.051863, 12.832778], [-3.113179, 10.051863, 16.647359], [-3.113179, 10.051863, 15.110354], [-4.254238, 8.07549, 14.369783], [-4.254238, 8.07549, 12.832778], [-3.113178, 6.099118, 16.647359], [-3.113178, 6.099118, 15.110354], [9.438473, 4.122745, 14.369783], [9.438473, 4.122745, 12.832778]]}, "relaxed": {"symbols": ["Se", "Hf", "Se", "Se", "Hf", "Se", "Se", "Hf", "Se", "Se", "Hf", "Se", "Se", "Hf", "Se", "Se", "Hf", "Se", "Se", "Hf", "Se", "Se", "Hf", "Se", "Se", "Hf", "Se", "Se", "Hf", "Se", "Se", "Hf", "Se", "Se", "Hf", "Se", "Se", "Hf", "Se", "H", "Ge", "Ge", "H", "H", "Ge", "Ge", "H", "H", "Ge", "Ge", "H", "H", "Ge", "Ge", "H", "H", "Ge", "Ge", "H", "H", "Ge", "Ge", "H", "H", "Ge", "Ge", "H", "H", "Ge", "Ge", "H", "H", "Ge", "Ge", "H", "H", "Ge", "Ge", "H", "H", "Ge", "Ge", "H", "H", "Ge", "Ge", "H"], "cell": [[13.692711, 0.0, 0.0], [-6.846357, 11.858235, 0.0], [0.0, 0.0, 23.60939]], "positions": [[-1.550523, 9.417292, 7.064662], [-3.135024, 10.944643, 8.59375], [-3.657643, 8.820763, 10.134037], [2.12719, 8.498361, 7.07041], [0.549599, 10.025378, 8.608089], [0.025322, 7.902521, 10.158783], [5.820277, 7.590154, 7.058737], [4.239018, 9.106254, 8.600923], [3.720534, 6.977207, 10.147756], [9.513989, 6.679984, 7.061469], [7.931186, 8.200437, 8.593807], [7.408255, 6.072034, 10.134531], [-0.499739, 5.772711, 7.070183], [-2.077889, 7.291065, 8.608969], [-2.610705, 5.160314, 10.142984], [3.178906, 4.863961, 7.065095], [1.603183, 6.376819, 8.618081], [1.065083, 4.243186, 10.14552], [6.872778, 3.945375, 7.057754], [5.294321, 5.464598, 8.598217], [4.758667, 3.341097, 10.135824], [10.554687, 3.028824, 7.058538], [8.980292, 4.549542, 8.597519], [8.44752, 2.419387, 10.140297], [0.544995, 2.124426, 7.056656], [-1.034328, 3.6392, 8.600587], [12.128562, 1.503714, 10.130572], [4.234997, 1.215333, 7.055877], [2.651879, 2.733769, 8.596061], [2.124352, 0.605313, 10.127024], [7.919577, 0.291261, 7.060687], [6.341396, 1.820021, 8.595232], [-1.032348, 11.557483, 10.138203], [4.758782, 11.234176, 7.057163], [10.025144, 0.897803, 8.59609], [2.660748, 10.624729, 10.138881], [-5.239786, 10.33037, 7.054123], [0.02072, -0.009926, 8.589869], [6.350382, 9.71791, 10.130014], [10.448442, 2.242827, 16.519724], [10.542391, 2.176138, 14.988941], [9.441638, 0.176227, 14.234408], [9.524166, 0.152017, 12.703271], [7.117465, 7.907779, 16.72845], [7.127753, 8.044826, 15.20143], [5.995405, 6.154359, 14.230332], [6.006581, 6.325019, 12.70605], [7.15792, 4.072328, 16.369463], [7.13771, 4.120887, 14.833152], [5.980991, 2.136809, 14.108942], [5.922313, 2.091181, 12.578789], [7.09585, 0.206958, 16.432669], [7.128617, 0.177124, 14.897094], [-0.889272, 10.04556, 14.210127], [-1.015651, 10.017329, 12.681457], [3.506115, 10.051639, 16.624718], [3.669876, 10.062645, 15.099166], [2.580598, 8.111183, 14.202744], [2.623504, 8.192451, 12.671031], [3.670875, 6.117123, 16.480709], [3.702549, 6.114896, 14.945572], [2.584629, 4.122127, 14.195375], [2.604008, 4.095279, 12.662045], [3.86297, 2.290208, 16.530499], [3.747032, 2.176255, 15.003886], [2.547015, 0.156122, 14.478767], [2.428129, 0.075498, 12.949306], [0.266043, 8.024338, 16.443533], [0.28326, 8.068403, 14.908541], [-0.845139, 6.093201, 14.126766], [-0.832169, 6.06198, 12.593256], [0.342822, 4.276287, 16.503395], [0.308036, 4.158055, 14.972914], [-0.819898, 2.119463, 14.383176], [-0.721635, 1.975575, 12.857643], [0.28503, 0.270645, 16.851836], [0.290743, 0.198915, 15.321155], [6.010831, 10.075065, 14.544266], [6.090624, 10.135012, 13.010411], [-2.986934, 9.99011, 16.681615], [-3.104374, 10.039005, 15.153191], [-4.302505, 8.097228, 14.384758], [-4.402847, 8.186464, 12.855335], [-3.049152, 5.964244, 16.458931], [-3.115737, 6.077197, 14.928543], [9.433918, 4.125304, 14.112972], [9.492908, 4.104406, 12.5821]]}}, "notes_on_the_results": {"warnings": ["Whatever its alignment is said to be, the junction has next to no gap, by HSE06's or r²SCAN's edges or at the k-points of the strained stack. Electrons can then cross between the sheets, which the stack's coarse k-mesh counts badly, so the dipole, the barriers and the type of alignment are unreliable.", "In this cell GeH ripples by 0.5 Å from crest to trough, in r²SCAN+rVV10. The spacing is between the faces' mean heights, and the binding is against the sheets held in that shape. The cell compresses that sheet, which probably enlarges the ripple."]}, "run_times": ["relaxation in r²SCAN+rVV10, in our DFT code (87 atoms): 101 s on 16 vCPUs (AMD EPYC).", "single point in r²SCAN+rVV10, in our DFT code, 3 runs (39 to 87 atoms): 14 to 42 s each on 16 vCPUs (AMD EPYC)."]}